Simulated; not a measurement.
{"formula": "Ba2PdSn3", "space_group": "Fmmm", "property": "electric field gradients and quadrupole couplings", "method": {"name": "r²SCAN", "program": "our DFT code", "known_error": "In our tests on 74 crystals, 83 quadrupole couplings of various elements lay typically 10% from the measured ones, and within 25% four times in five, though small ones can be far off."}, "notes": ["The gradients are for atoms at rest. Vzz is the tensor's principal value of largest size. A coupling is the size of eQVzz/h, for the isotope's tabulated quadrupole moment Q (Stone, IAEA, INDC(NDS)-0833, 2021). A site's number counts its element's sites in the structure's order.", "Spin–orbit coupling is left out, which can move the gradients at and beside Sn. In our tests it moved some heavy elements' by next to nothing, and Bi's in Bi₂Se₃ by over half.", "The gradient at Pd is what is left of large parts that cancel. In our repeats of gradients over 0.3 × 10²¹ V/m² that passed our other checks, our DFT code's and VASP's sizes differed by over a quarter at 3 of 36 sites of Pd and 12 of 55 of Pt."], "caution": "Some of these results are doubtful; see the notes after them.", "values": {"sites": {"Ba1": {"Vzz_1e21_V_per_m2": -3.46, "asymmetry": 0.1, "Vzz_axis": "along b", "isotope": "137Ba", "quadrupole_coupling_size_MHz": 19.8, "highest_NQR_line_MHz": 9.9}, "Ba2": {"Vzz_1e21_V_per_m2": -1.73, "asymmetry": 0.63, "Vzz_axis": "along b", "isotope": "137Ba", "quadrupole_coupling_size_MHz": 9.86, "highest_NQR_line_MHz": 5.25}, "Pd": {"Vzz_1e21_V_per_m2": 8.1, "asymmetry": 0.06, "isotope": "105Pd", "quadrupole_coupling_size_MHz": 129, "highest_NQR_line_MHz": 38.8}, "Sn1": {"Vzz_1e21_V_per_m2": 9.84, "asymmetry": 0.15}, "Sn2": {"Vzz_1e21_V_per_m2": 9.2, "asymmetry": 0.33}}}, "structure": {"cell": {"a": 9.529, "b": 10.122, "c": 16.521}, "sites": [["Ba", "8f", 0.25, 0.25, 0.25], ["Ba", "8h", 0, 0.2491, 0], ["Pd", "8i", 0, 0, 0.167], ["Sn", "8i", 0, 0, 0.3268], ["Sn", "16n", 0.2403, 0, 0.0866]], "relaxed_in": "r²SCAN", "starting_structure": "a calculated one from the Alexandria database"}, "ground_state": {"method": "r²SCAN", "program": "our DFT code", "energy_above_hull_meV_per_atom": 24, "magnetic_order": "none"}, "notes_on_the_results": {"notes": ["At Pd, Sn1 and Sn2, a coarser mesh of k-points may change the gradient by up to a quarter, or by 0.04 × 10²¹ V/m² where it is small."]}, "run_times": {"this_property": ["Our DFT code, r²SCAN single point with electric field gradients, 2 runs (12 atoms): 12 s (243 k-points) and 22 s (512 k-points) on 16 vCPUs (AMD EPYC)."]}}